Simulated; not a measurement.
{"formula": "TlScCl4", "space_group": "P2/c", "property": "relaxed structure and formation energy", "method": {"name": "r²SCAN+rVV10", "program": "our DFT code"}, "notes": ["A learned potential took the relaxation's first steps, and DFT finished it. No distortion of lower symmetry was looked for, except any that an order of spins or orbitals brings, so the crystal may be unstable against one.", "The values with spin–orbit coupling rest on a further run, with no atom moved. All the others leave it out. In our tests on six compounds, our DFT code and VASP differed by 0.01 eV per atom on average in the coupling's effect on the formation energy.", "The hull is built from a list of measured and predicted phases of these elements, in the same method. Most of those were relaxed by a learned potential and then loosely by DFT, which in a few left the potential's cell as it was.", "In our tests the cohesive energies of 22 transition metals missed by 0.4 eV per atom on average, and a compound carries its elements' errors in proportion.", "Without spin–orbit coupling, which lowers free atoms of Tl, Pb, Bi and Po, the cohesive energy is too high.", "A label such as Cl1 counts that element's sites, in the structure's order.", "The gap of a halide in r²SCAN+rVV10 is typically 25 to 35% too narrow, by our tests."], "values": {"formation_energy_eV_per_atom": -2.057, "energy_above_hull_meV_per_atom": 47, "cohesive_energy_eV_per_atom": 4.03, "band_gap_eV": 3.62, "gap_is_direct": false, "least_direct_gap_eV": 3.65, "density_g_per_cm3": 3.72, "volume_Å3_per_atom": 29.09, "magnetic_order": "none", "formation_energy_with_spin_orbit_eV_per_atom": -2.026, "band_gap_with_spin_orbit_eV": 3.54, "least_direct_gap_with_spin_orbit_eV": 3.58, "dimensions_of_bonding": 3, "is_polar": false, "nearest_neighbours_Å": {"Sc–Cl": 2.39, "Tl–Cl": 3.11}, "neighbours": {"Tl": "6 Cl (2 at 3.11, 2 at 3.15 and 2 at 3.24 Å) [TlCl₆ octahedron, angles 69 to 106°]", "Sc": "6 Cl (2 at 2.39, 2 at 2.50 and 2 at 2.60 Å) [ScCl₆ octahedron, angles 81 to 99°]", "Cl1": "1 Sc at 2.39 Å and 2 Tl at 3.15 and 3.24 Å", "Cl2": "2 Sc at 2.50 and 2.60 Å (99° apart) and 1 Tl at 3.11 Å"}, "shortest_distances_of_other_pairs_Å": {"Sc–Sc": 3.88, "Tl–Tl": 3.92}, "lowest_mixture_of_other_formulas": [{"formula": "Tl3ScCl6", "space_group": "P4_2/m", "share_of_atoms": 0.556, "formation_energy_eV_per_atom": -1.779, "structure_is_by_analogy": true}, {"formula": "ScCl3", "space_group": "R-3", "share_of_atoms": 0.444, "formation_energy_eV_per_atom": -2.51, "structure_is_from": "the Materials Project"}], "energy_above_that_mixture_meV_per_atom": 47}, "structure": {"cell": {"a": 6.504, "b": 8.602, "c": 6.276, "beta": 83.75}, "sites": [["Tl", "2e", 0, 0.1364, 0.25], ["Sc", "2f", 0.5, 0.633, 0.25], ["Cl", "4g", 0.2724, 0.1735, 0.6332], ["Cl", "4g", 0.2821, 0.4153, 0.0964]], "relaxed_in": "r²SCAN+rVV10", "before_relaxation": {"source": "a calculated one, made by putting other elements into a structure from the Materials Project or the Crystallography Open Database and relaxing it with the learned potential PET-OMat", "space_group": "P2/c", "cell": {"a": 6.998, "b": 8.185, "c": 6.731, "beta": 92.36}, "sites": [["Tl", "2e", 0, 0.1631, 0.25], ["Sc", "2f", 0.5, 0.6362, 0.25], ["Cl", "4g", 0.2728, 0.1612, 0.6329], ["Cl", "4g", 0.3054, 0.4087, 0.058]]}}, "notes_on_the_results": {"notes": ["Through its 6 Cl, Tl shares edges with 2 Tl, and corners with 8 Sc. Through its 6 Cl, Sc shares edges with 2 Sc, and corners with 8 Tl.", "The formation energy is relative to hcp Tl, hcp Sc (ferromagnetic in r²SCAN+rVV10, unlike the real metal; the moments lower that metal by about 40 meV per Sc atom) and Cl₂ molecules.", "Another structure of this formula, one built by analogy with a form of NaScCl₄, in space group Pbcn, lies 13 meV per atom below the crystal. That structure has a formation energy of −2.070 eV per atom and 30.8 Å³ per atom, and is listed with 24 atoms in its primitive cell. On its own mesh of k-points, that structure's gap is 3.6 eV in r²SCAN+rVV10.", "No moments survive from a start with parallel spins.", "The band gap is indirect, from the zone-boundary point k = (0.5, 0.5, 0) to a point near k = (0.1, 0.5, −0.37). The least direct gap lies at the zone-boundary point k = (0.5, 0.5, 0). Here k is in the reciprocal axes of the conventional cell."], "on_the_method": {"known_error": "On compounds with a large volume per atom in our tests, it missed measured formation enthalpies by 0.06 eV per atom and volumes by 1.7% on average. Its competing phases and elements may have used any of our builds. Put on one zero, their energies agreed within 0.13 meV per atom in nine of ten, but about one magnetic run in fifty ended in another state."}}, "run_times": {"relaxation_and_ground_state": ["The learned potential PET-MAD, first guess at the structure, which DFT may not use (12 atoms): 10 s on 4 vCPUs (AMD EPYC).", "Our DFT code, r²SCAN+rVV10 single point, 2 runs (12 atoms): 9 s (16 k-points) and 31 s (36 k-points, spin-polarised) on 4 vCPUs (Intel Xeon).", "Our DFT code, r²SCAN+rVV10 relaxation, 3 runs (12 atoms): from 6 s (36 k-points, 2 steps) to 19 s (36 k-points, 10 steps) on 16 vCPUs, summing to 34 s.", "Our DFT code, r²SCAN+rVV10 single point with band energies, 2 runs (12 atoms, 36 k-points): 4 s (bands at 26 k-points) and 5 s (bands at 89 k-points) on 16 vCPUs (AMD EPYC).", "Our DFT code, r²SCAN+rVV10+SOC single point with band energies (12 atoms, 16 k-points, bands at 13 k-points): 6 s on 16 vCPUs (AMD EPYC).", "Together these used 16 vCPU-minutes."]}}